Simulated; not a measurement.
{"formula": "NiSO4·H2O", "space_group": "C2/c", "property": "the elastic constants, and the bulk, shear and Young's moduli, in a hybrid", "method": {"name": "small strains in a hybrid, starting from the crystal as relaxed in r²SCAN0", "program": "dft", "run_in": "r²SCAN0", "as_run": ["The DFT code strained the relaxed crystal in r²SCAN0. Its stresses aren't corrected for its coarse k-mesh, since we make no such correction for a magnetic insulator."], "by_quantity": ["bulk modulus: r²SCAN0, Hill's mean"], "in_general": "The crystal is strained slightly along each independent direction, in the hybrid that relaxed it and its own magnetic order. Each cell's atoms are relaxed on a coarse k-mesh, and r²SCAN's change of stress on a fine one corrects for that, except in a magnetic or correlated insulator, or where a strain nearly closes r²SCAN's gap. The moduli are Hill's means at 0 K. The DFT code relaxes the crystal and each strained cell's atoms, and gives the stresses. Our own scripts combine them and fit the constants."}, "notes": ["The DFT code strained the relaxed crystal in r²SCAN0. Its stresses aren't corrected for its coarse k-mesh, since we make no such correction for a magnetic insulator."], "structure": {"cell": {"a": 6.744, "b": 7.647, "c": 7.379, "beta": 116.74}, "sites": [["Ni", "4c", 0.25, 0.25, 0], ["H", "8f", 0.0858, 0.0454, 0.7034], ["S", "4e", 0, 0.4105, 0.25], ["O", "4e", 0, 0.8796, 0.25], ["O", "8f", 0.0192, 0.3019, 0.0968], ["O", "8f", 0.199, 0.4775, 0.8441]], "relaxed_in": "r²SCAN0", "starting_structure": "a measured one from the Crystallography Open Database"}, "values": {"bulk_modulus_in_GPa": 69, "shear_modulus_in_GPa": 36, "Young's_modulus_in_GPa": 91}, "notes_on_the_results": {"notes": ["Elastic constants in GPa (atoms relaxed under strains of about 1%, x along a and y in the plane of a and b): C₁₁ = 169, C₁₂ = 73.4, C₁₃ = 40.8, C₂₂ = 102, C₂₃ = 34.8, C₃₃ = 101, C₄₄ = 36.6, C₅₅ = 49.1, C₆₆ = 29.8, C₁₅ = −32.0, C₂₅ = −8.7, C₃₅ = −8.1, C₄₆ = 7.5.", "A polycrystal, by Hill's mean: bulk modulus 69.4 GPa, shear modulus 35.6 GPa, Young's modulus 91.1 GPa, Poisson's ratio 0.28."]}, "run_times": {"this_calculation": ["r²SCAN0 relaxation in a fixed cell for the elastic constants, 9 runs (36 atoms, 12 k-points, spin-polarised): from 55 s (3 steps) to 1.9 min (8 steps) on 16 vCPUs, summing to 13 min."]}}